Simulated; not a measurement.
{"material": "monolayer ZrNCl on Sb(0001)", "family": "contacts to monolayer semiconductors", "design": {"channel": "ZrNCl", "contact": "Sb", "face": null}, "system": "monolayer ZrNCl on Sb(0001)", "channel": "ZrNCl", "contact": "Sb", "contact_structure": "arsenic type", "contact_face": "(0001)", "method": "One unstrained sheet on a slab of the contact, relaxed in r²SCAN+rVV10 by our DFT code, with 0.1 eV of Gaussian smearing, from a structure that the learned potential PET-MAD had chosen and relaxed. The free sheet's HSE06 band edges, with spin–orbit shifts from r²SCAN in VASP, are placed by the electrostatic potential at the sheet's innermost atoms. The values are the cells' weighted mean.", "check_against_measurements": {"summary": "Against published spectra of 18 monolayers on clean conductors (such as those of Bruix et al.), hole barriers were 0.20 eV off (root mean square, and 0.64 at worst), and the change from one channel to another 0.13 eV off, while three monolayer transistors' electron barriers (Xing et al. and Liu et al.) were 0.16 to 0.63 eV under the calculated ones. The change from one contact to another is much less sure: in those spectra it was 0.23 eV off, no better than predicting no change (0.20), and in devices, mostly of thicker flakes that were calculated as one sheet, it was 0.34 eV off against 0.42, a gain that rests on one laboratory's series, with only 5 of 14 large calculated changes measured at half their size or more. One more measured contact gave no result, as its relaxation didn't settle. A later comparison, with one spectrum each of MoSSe, WSSe, PtTe₂, phosphorene, arsenene and PbI₂ (such as that of Sakano et al.), was worse: their hole barriers were 0.38 eV off (0.73 for phosphorene), and a change of channel 0.41 eV, against 0.73 for predicting none. Beyond those, only the dichalcogenides of Mo and W, PtSe₂, InSe and GaSe were compared. The other properties, the metallic compounds and most of the other contacts weren't.", "properties": {"electron barrier": {"bar": "missed, with an error of 0.23 eV in a change of contact in spectra, against 0.20 for predicting no change, though it met the bar in devices and, over all the spectra, for a change of channel", "least_change_taken_as_resolved": "0.45 eV"}, "hole barrier": {"bar": "missed, with an error of 0.23 eV in a change of contact in spectra, against 0.20 for predicting no change, though it met the bar in devices and, over all the spectra, for a change of channel", "least_change_taken_as_resolved": "0.45 eV"}}, "failed": {"a barrier's change between two contacts, against spectra": "an error in a change of 0.23 eV, against a bar of 0.40 and 0.20 for predicting no change, though it beat that against devices"}}, "limits": "This is an ideal, clean and static contact to an undoped sheet, unlike a metal that is evaporated straight onto one. The free sheet's edges are moved rigidly, which leaves out the contact's screening of the gap and the mixing of their states. Barriers read from transistors can be far lower. Only pure Fe, Co and Ni have spin, and no charge density wave is looked for, though a contact's free top layer can relax into one. The sheet can shift one thin slab's work function by up to about 0.3 eV.", "definitions": "The electron barrier is the sheet's conduction edge less the Fermi level, and the hole barrier the Fermi level less its valence edge. The spacing is between the two facing planes of atoms. The work of separation parts the two without letting either relax.", "free_sheet": {"structure": "β", "lattice_A": [3.604, 3.604], "ionisation_energy_eV": 7.379, "electron_affinity_eV": 4.498}, "values": {"electron_barrier_eV": 0.227, "hole_barrier_eV": 2.655, "work_function_of_slab_underside_eV": 4.333, "vacuum_level_change_on_adding_sheet_eV": 0.429, "rigid_work_of_separation_J_per_m2": 0.198, "spacing_between_outer_planes_A": 3.519}, "cells": [{"contact_thickness": "6 planes", "contact_strains": [0.0008, 0.0008], "area_A2": 146.2, "weight": 0.5, "values": {"electron_barrier_eV": 0.225, "hole_barrier_eV": 2.656, "work_function_of_slab_underside_eV": 4.33, "vacuum_level_change_on_adding_sheet_eV": 0.432, "rigid_work_of_separation_J_per_m2": 0.195, "spacing_between_outer_planes_A": 3.509}, "largest_force_eV_per_A": 0.008, "structure_from_learned_potential": {"cell_A": [[-3.604, 12.483, 0.0], [-9.009, -9.363, 0.0], [0.0, 0.0, 32.901]], "symbols": ["Zr", "Zr", "N", "N", "Cl", "Cl", "Zr", "Zr", "N", "N", "Cl", "Cl", "Zr", "Zr", "N", "N", "Cl", "Cl", "Zr", "Zr", "N", "N", "Cl", "Cl", "Zr", "Zr", "N", "N", "Cl", "Cl", "Zr", "Zr", "N", "N", "Cl", "Cl", "Zr", "Zr", "N", "N", "Cl", "Cl", "Zr", "Zr", "N", "N", "Cl", "Cl", "Zr", "Zr", "N", "N", "Cl", "Cl", "Zr", "Zr", "N", "N", "Cl", "Cl", "Zr", "Zr", "N", "N", "Cl", "Cl", "Zr", "Zr", "N", "N", "Cl", "Cl", "Zr", "Zr", "N", "N", "Cl", "Cl", "Sb", "Sb", "Sb", "Sb", "Sb", "Sb", "Sb", "Sb", "Sb", "Sb", "Sb", "Sb", "Sb", "Sb", "Sb", "Sb", "Sb", "Sb", "Sb", "Sb", "Sb", "Sb", "Sb", "Sb", "Sb", "Sb", "Sb", "Sb", "Sb", "Sb", "Sb", "Sb", "Sb", "Sb", "Sb", "Sb", "Sb", "Sb", "Sb", "Sb", "Sb", "Sb", "Sb", "Sb", "Sb", "Sb", "Sb", "Sb", "Sb", "Sb", "Sb", "Sb", "Sb", "Sb"], "positions_A": [[-15.959, -5.496, 24.096], [-14.161, -4.458, 21.475], [-15.961, -5.494, 21.917], [-14.158, -4.458, 23.635], [-15.963, -3.416, 25.896], [-15.972, -3.41, 19.64], [-17.765, -2.375, 24.092], [-15.963, -1.342, 21.474], [-17.768, -2.376, 21.912], [-15.962, -1.341, 23.632], [-17.768, -0.296, 25.891], [-17.77, -0.304, 19.625], [-19.564, 0.745, 24.087], [-17.762, 1.782, 21.469], [-19.565, 0.744, 21.903], [-17.763, 1.781, 23.627], [-19.565, 2.821, 25.893], [-19.561, 2.842, 19.631], [-14.16, -2.379, 24.093], [-12.357, -1.338, 21.48], [-14.159, -2.38, 21.911], [-12.358, -1.343, 23.638], [-14.166, -0.302, 25.896], [-14.137, -0.302, 19.644], [-15.963, 0.74, 24.09], [-14.158, 1.778, 21.485], [-15.962, 0.737, 21.908], [-14.162, 1.778, 23.64], [-15.969, 2.82, 25.894], [-15.948, 2.81, 19.638], [-17.762, 3.863, 24.09], [-15.961, 4.902, 21.477], [-17.762, 3.862, 21.907], [-15.964, 4.904, 23.635], [-17.765, 5.944, 25.896], [-17.77, 5.953, 19.636], [-12.357, 0.739, 24.1], [-10.555, 1.785, 21.494], [-12.354, 0.738, 21.926], [-10.554, 1.781, 23.647], [-12.364, 2.821, 25.901], [-12.35, 2.815, 19.687], [-14.163, 3.862, 24.098], [-12.363, 4.902, 21.492], [-14.163, 3.858, 21.923], [-12.363, 4.905, 23.645], [-14.167, 5.946, 25.898], [-14.169, 5.923, 19.648], [-15.963, 6.986, 24.093], [-14.164, 8.025, 21.476], [-15.964, 6.983, 21.911], [-14.164, 8.025, 23.635], [-15.965, 9.063, 25.896], [-15.957, 9.065, 19.634], [-8.75, 0.744, 24.096], [-6.951, 1.788, 21.479], [-8.748, 0.746, 21.92], [-6.948, 1.785, 23.636], [-8.752, 2.823, 25.9], [-8.766, 2.848, 19.668], [-10.556, 3.866, 24.104], [-8.759, 4.905, 21.487], [-10.558, 3.866, 21.933], [-8.753, 4.906, 23.642], [-10.56, 5.95, 25.898], [-10.584, 5.935, 19.662], [-12.362, 6.988, 24.095], [-10.563, 8.024, 21.475], [-12.365, 6.986, 21.917], [-10.559, 8.027, 23.632], [-12.36, 9.066, 25.894], [-12.368, 9.065, 19.632], [-14.159, 10.106, 24.093], [-12.359, 11.15, 21.476], [-14.158, 10.105, 21.912], [-12.357, 11.145, 23.633], [-14.16, 12.181, 25.898], [-14.142, 12.203, 19.656], [-2.423, 8.304, 16.224], [-5.399, 5.193, 16.227], [-1.203, 4.17, 16.228], [-8.403, 2.056, 16.219], [-4.212, 1.046, 16.239], [-0.013, 0.011, 16.207], [-7.211, -2.091, 16.249], [-6.617, 9.363, 16.24], [-9.587, 6.24, 16.227], [-10.201, 3.809, 14.731], [-4.218, 10.049, 14.73], [-9.016, -0.373, 14.734], [-7.195, 6.935, 14.728], [-3.007, 5.885, 14.718], [-7.801, -4.512, 14.738], [-6.005, 2.767, 14.724], [-1.818, 1.745, 14.725], [-4.814, -1.388, 14.744], [-10.811, 1.387, 12.39], [-4.805, 7.629, 12.39], [-9.61, -2.774, 12.39], [-7.808, 4.508, 12.39], [-3.604, 3.468, 12.39], [-8.408, -6.935, 12.39], [-6.607, 0.347, 12.39], [-2.402, -0.694, 12.39], [-5.406, -3.814, 12.39], [-6.006, -6.242, 10.889], [-9.009, -9.363, 10.889], [-8.408, 2.081, 10.889], [-3.003, -3.121, 10.889], [-11.412, -1.04, 10.889], [-7.207, -2.081, 10.889], [-5.406, 5.201, 10.889], [-10.21, -5.201, 10.889], [-4.204, 1.04, 10.889], [-10.21, 3.814, 8.5], [-4.204, 10.056, 8.5], [-9.009, -0.347, 8.5], [-7.207, 6.935, 8.5], [-3.003, 5.895, 8.5], [-7.808, -4.508, 8.5], [-6.006, 2.774, 8.5], [-1.802, 1.734, 8.5], [-4.805, -1.387, 8.5], [-5.406, -3.814, 7.0], [-8.408, -6.935, 7.0], [-7.808, 4.508, 7.0], [-2.402, -0.694, 7.0], [-10.811, 1.387, 7.0], [-6.607, 0.347, 7.0], [-4.805, 7.629, 7.0], [-9.61, -2.774, 7.0], [-3.604, 3.468, 7.0]]}, "structure_after_dft": {"cell_A": [[-3.604, 12.483, 0.0], [-9.009, -9.363, 0.0], [0.0, 0.0, 32.901]], "symbols": ["Zr", "Zr", "N", "N", "Cl", "Cl", "Zr", "Zr", "N", "N", "Cl", "Cl", "Zr", "Zr", "N", "N", "Cl", "Cl", "Zr", "Zr", "N", "N", "Cl", "Cl", "Zr", "Zr", "N", "N", "Cl", "Cl", "Zr", "Zr", "N", "N", "Cl", "Cl", "Zr", "Zr", "N", "N", "Cl", "Cl", "Zr", "Zr", "N", "N", "Cl", "Cl", "Zr", "Zr", "N", "N", "Cl", "Cl", "Zr", "Zr", "N", "N", "Cl", "Cl", "Zr", "Zr", "N", "N", "Cl", "Cl", "Zr", "Zr", "N", "N", "Cl", "Cl", "Zr", "Zr", "N", "N", "Cl", "Cl", "Sb", "Sb", "Sb", "Sb", "Sb", "Sb", "Sb", "Sb", "Sb", "Sb", "Sb", "Sb", "Sb", "Sb", "Sb", "Sb", "Sb", "Sb", "Sb", "Sb", "Sb", "Sb", "Sb", "Sb", "Sb", "Sb", "Sb", "Sb", "Sb", "Sb", "Sb", "Sb", "Sb", "Sb", "Sb", "Sb", "Sb", "Sb", "Sb", "Sb", "Sb", "Sb", "Sb", "Sb", "Sb", "Sb", "Sb", "Sb", "Sb", "Sb", "Sb", "Sb", "Sb", "Sb"], "positions_A": [[-15.959, -5.497, 24.106], [-14.161, -4.458, 21.481], [-15.961, -5.495, 21.935], [-14.159, -4.458, 23.648], [-15.959, -3.416, 25.909], [-15.974, -3.413, 19.667], [-17.765, -2.376, 24.105], [-15.963, -1.34, 21.483], [-17.767, -2.375, 21.933], [-15.962, -1.34, 23.648], [-17.764, -0.296, 25.907], [-17.768, -0.302, 19.658], [-19.565, 0.743, 24.1], [-17.763, 1.782, 21.481], [-19.565, 0.744, 21.926], [-17.764, 1.782, 23.646], [-19.563, 2.821, 25.908], [-19.566, 2.838, 19.664], [-14.16, -2.38, 24.103], [-12.356, -1.338, 21.488], [-14.16, -2.379, 21.929], [-12.358, -1.342, 23.653], [-14.163, -0.302, 25.91], [-14.14, -0.299, 19.673], [-15.964, 0.74, 24.103], [-14.158, 1.779, 21.495], [-15.963, 0.739, 21.93], [-14.162, 1.779, 23.657], [-15.966, 2.822, 25.909], [-15.95, 2.811, 19.669], [-17.763, 3.863, 24.102], [-15.961, 4.902, 21.486], [-17.763, 3.862, 21.928], [-15.964, 4.904, 23.651], [-17.762, 5.945, 25.908], [-17.77, 5.949, 19.662], [-12.358, 0.738, 24.112], [-10.555, 1.784, 21.505], [-12.356, 0.738, 21.945], [-10.555, 1.782, 23.664], [-12.362, 2.822, 25.915], [-12.349, 2.815, 19.708], [-14.164, 3.862, 24.11], [-12.361, 4.901, 21.501], [-14.164, 3.859, 21.942], [-12.362, 4.905, 23.662], [-14.165, 5.947, 25.911], [-14.164, 5.923, 19.676], [-15.963, 6.985, 24.102], [-14.162, 8.024, 21.483], [-15.964, 6.984, 21.928], [-14.164, 8.025, 23.649], [-15.963, 9.063, 25.908], [-15.957, 9.065, 19.658], [-8.75, 0.742, 24.109], [-6.952, 1.786, 21.489], [-8.75, 0.745, 21.94], [-6.949, 1.785, 23.652], [-8.749, 2.824, 25.914], [-8.767, 2.842, 19.696], [-10.557, 3.865, 24.116], [-8.758, 4.905, 21.496], [-10.558, 3.866, 21.952], [-8.753, 4.907, 23.658], [-10.556, 5.95, 25.912], [-10.578, 5.933, 19.69], [-12.362, 6.987, 24.107], [-10.56, 8.024, 21.485], [-12.363, 6.985, 21.936], [-10.559, 8.027, 23.65], [-12.359, 9.066, 25.908], [-12.363, 9.061, 19.662], [-14.16, 10.104, 24.104], [-12.358, 11.148, 21.486], [-14.158, 10.105, 21.93], [-12.357, 11.145, 23.65], [-14.158, 12.18, 25.912], [-14.146, 12.202, 19.685], [-2.42, 8.313, 16.162], [-5.399, 5.197, 16.176], [-1.199, 4.173, 16.17], [-8.405, 2.065, 16.151], [-4.206, 1.051, 16.176], [-0.004, 0.012, 16.137], [-7.209, -2.086, 16.186], [-6.612, 9.368, 16.176], [-9.59, 6.241, 16.159], [-10.2, 3.815, 14.642], [-4.215, 10.055, 14.648], [-9.014, -0.365, 14.656], [-7.192, 6.938, 14.654], [-3.007, 5.89, 14.647], [-7.8, -4.506, 14.66], [-6.002, 2.775, 14.65], [-1.811, 1.751, 14.648], [-4.81, -1.381, 14.668], [-10.811, 1.387, 12.347], [-4.805, 7.629, 12.347], [-9.61, -2.774, 12.347], [-7.808, 4.508, 12.347], [-3.604, 3.468, 12.347], [-8.408, -6.935, 12.347], [-6.607, 0.347, 12.347], [-2.402, -0.694, 12.347], [-5.406, -3.814, 12.347], [-6.006, -6.242, 10.851], [-9.009, -9.363, 10.851], [-8.408, 2.081, 10.851], [-3.003, -3.121, 10.851], [-11.412, -1.04, 10.851], [-7.207, -2.081, 10.851], [-5.406, 5.201, 10.851], [-10.21, -5.201, 10.851], [-4.204, 1.04, 10.851], [-10.21, 3.814, 8.541], [-4.204, 10.056, 8.541], [-9.009, -0.347, 8.541], [-7.207, 6.935, 8.541], [-3.003, 5.895, 8.541], [-7.808, -4.508, 8.541], [-6.006, 2.774, 8.541], [-1.802, 1.734, 8.541], [-4.805, -1.387, 8.541], [-5.406, -3.814, 7.031], [-8.408, -6.935, 7.031], [-7.808, 4.508, 7.031], [-2.402, -0.694, 7.031], [-10.811, 1.387, 7.031], [-6.607, 0.347, 7.031], [-4.805, 7.629, 7.031], [-9.61, -2.774, 7.031], [-3.604, 3.468, 7.031]]}}, {"contact_thickness": "8 planes", "contact_strains": [0.0008, 0.0008], "area_A2": 146.2, "weight": 0.5, "values": {"electron_barrier_eV": 0.228, "hole_barrier_eV": 2.653, "work_function_of_slab_underside_eV": 4.337, "vacuum_level_change_on_adding_sheet_eV": 0.426, "rigid_work_of_separation_J_per_m2": 0.201, "spacing_between_outer_planes_A": 3.529}, "largest_force_eV_per_A": 0.007, "structure_from_learned_potential": {"cell_A": [[-3.604, 12.483, 0.0], [-9.009, -9.363, 0.0], [0.0, 0.0, 36.802]], "symbols": ["Zr", "Zr", "N", "N", "Cl", "Cl", "Zr", "Zr", "N", "N", "Cl", "Cl", "Zr", "Zr", "N", "N", "Cl", "Cl", "Zr", "Zr", "N", "N", "Cl", "Cl", "Zr", "Zr", "N", "N", "Cl", "Cl", "Zr", "Zr", "N", "N", "Cl", "Cl", "Zr", "Zr", "N", "N", "Cl", "Cl", "Zr", "Zr", "N", "N", "Cl", "Cl", "Zr", "Zr", "N", "N", "Cl", "Cl", "Zr", "Zr", "N", "N", "Cl", "Cl", "Zr", "Zr", "N", "N", "Cl", "Cl", "Zr", "Zr", "N", "N", "Cl", "Cl", "Zr", "Zr", "N", "N", "Cl", "Cl", "Sb", "Sb", "Sb", "Sb", "Sb", "Sb", "Sb", "Sb", "Sb", "Sb", "Sb", "Sb", "Sb", "Sb", "Sb", "Sb", "Sb", "Sb", "Sb", "Sb", "Sb", "Sb", "Sb", "Sb", "Sb", "Sb", "Sb", "Sb", "Sb", "Sb", "Sb", "Sb", "Sb", "Sb", "Sb", "Sb", "Sb", "Sb", "Sb", "Sb", "Sb", "Sb", "Sb", "Sb", "Sb", "Sb", "Sb", "Sb", "Sb", "Sb", "Sb", "Sb", "Sb", "Sb", "Sb", "Sb", "Sb", "Sb", "Sb", "Sb", "Sb", "Sb", "Sb", "Sb", "Sb", "Sb", "Sb", "Sb", "Sb", "Sb", "Sb", "Sb"], "positions_A": [[-15.957, -5.496, 27.997], [-14.159, -4.459, 25.377], [-15.959, -5.494, 25.819], [-14.156, -4.459, 27.536], [-15.96, -3.416, 29.797], [-15.97, -3.411, 23.542], [-17.763, -2.375, 27.993], [-15.961, -1.342, 25.375], [-17.766, -2.376, 25.813], [-15.96, -1.342, 27.532], [-17.765, -0.296, 29.792], [-17.768, -0.305, 23.528], [-19.562, 0.744, 27.988], [-17.761, 1.782, 25.371], [-19.563, 0.744, 25.804], [-17.761, 1.781, 27.528], [-19.563, 2.82, 29.793], [-19.56, 2.842, 23.533], [-14.158, -2.379, 27.994], [-12.355, -1.339, 25.381], [-14.157, -2.38, 25.813], [-12.356, -1.343, 27.539], [-14.164, -0.302, 29.797], [-14.136, -0.302, 23.546], [-15.961, 0.74, 27.991], [-14.156, 1.778, 25.386], [-15.96, 0.737, 25.809], [-14.16, 1.777, 27.541], [-15.968, 2.821, 29.795], [-15.946, 2.811, 23.54], [-17.76, 3.863, 27.991], [-15.959, 4.902, 25.378], [-17.76, 3.862, 25.809], [-15.962, 4.904, 27.536], [-17.764, 5.944, 29.797], [-17.768, 5.953, 23.538], [-12.355, 0.739, 28.001], [-10.554, 1.785, 25.396], [-12.352, 0.737, 25.828], [-10.552, 1.781, 27.548], [-12.362, 2.821, 29.802], [-12.348, 2.815, 23.587], [-14.161, 3.862, 28.0], [-12.361, 4.902, 25.393], [-14.162, 3.858, 25.824], [-12.361, 4.905, 27.546], [-14.166, 5.946, 29.799], [-14.166, 5.924, 23.55], [-15.961, 6.985, 27.995], [-14.162, 8.025, 25.377], [-15.962, 6.983, 25.813], [-14.162, 8.025, 27.536], [-15.963, 9.063, 29.798], [-15.956, 9.065, 23.536], [-8.747, 0.744, 27.997], [-6.949, 1.788, 25.38], [-8.746, 0.746, 25.821], [-6.946, 1.785, 27.537], [-8.75, 2.823, 29.8], [-8.764, 2.847, 23.571], [-10.554, 3.866, 28.005], [-8.757, 4.905, 25.388], [-10.556, 3.866, 25.834], [-8.751, 4.907, 27.543], [-10.557, 5.95, 29.799], [-10.582, 5.934, 23.563], [-12.36, 6.988, 27.996], [-10.561, 8.024, 25.376], [-12.363, 6.986, 25.818], [-10.558, 8.027, 27.532], [-12.358, 9.066, 29.794], [-12.366, 9.065, 23.534], [-14.156, 10.105, 27.994], [-12.357, 11.15, 25.377], [-14.156, 10.105, 25.813], [-12.354, 11.145, 27.534], [-14.158, 12.18, 29.799], [-14.142, 12.203, 23.558], [-2.423, 8.305, 20.12], [-5.4, 5.193, 20.123], [-1.202, 4.17, 20.124], [-8.404, 2.056, 20.116], [-4.212, 1.047, 20.134], [-0.013, 0.012, 20.105], [-7.212, -2.09, 20.145], [-6.617, 9.364, 20.136], [-9.587, 6.241, 20.124], [-10.202, 3.809, 18.623], [-4.218, 10.051, 18.622], [-9.016, -0.372, 18.627], [-7.195, 6.936, 18.621], [-3.007, 5.886, 18.61], [-7.801, -4.512, 18.631], [-6.006, 2.767, 18.617], [-1.817, 1.745, 18.617], [-4.814, -1.387, 18.637], [-10.811, 1.387, 16.292], [-4.805, 7.629, 16.292], [-9.61, -2.774, 16.292], [-7.808, 4.508, 16.292], [-3.604, 3.468, 16.292], [-8.408, -6.935, 16.292], [-6.607, 0.347, 16.292], [-2.402, -0.694, 16.292], [-5.406, -3.814, 16.292], [-6.006, -6.242, 14.795], [-9.009, -9.363, 14.795], [-8.408, 2.081, 14.795], [-3.003, -3.121, 14.795], [-11.412, -1.04, 14.795], [-7.207, -2.081, 14.795], [-5.406, 5.201, 14.795], [-10.21, -5.201, 14.795], [-4.204, 1.04, 14.795], [-10.21, 3.814, 12.375], [-4.204, 10.056, 12.375], [-9.009, -0.347, 12.375], [-7.207, 6.935, 12.375], [-3.003, 5.895, 12.375], [-7.808, -4.508, 12.375], [-6.006, 2.774, 12.375], [-1.802, 1.734, 12.375], [-4.805, -1.387, 12.375], [-5.406, -3.814, 10.874], [-8.408, -6.935, 10.874], [-7.808, 4.508, 10.874], [-2.402, -0.694, 10.874], [-10.811, 1.387, 10.874], [-6.607, 0.347, 10.874], [-4.805, 7.629, 10.874], [-9.61, -2.774, 10.874], [-3.604, 3.468, 10.874], [-6.006, -6.242, 8.504], [-9.009, -9.363, 8.504], [-8.408, 2.081, 8.504], [-3.003, -3.121, 8.504], [-11.412, -1.04, 8.504], [-7.207, -2.081, 8.504], [-5.406, 5.201, 8.504], [-10.21, -5.201, 8.504], [-4.204, 1.04, 8.504], [-4.805, -1.387, 7.0], [-7.808, -4.508, 7.0], [-7.207, 6.935, 7.0], [-1.802, 1.734, 7.0], [-10.21, 3.814, 7.0], [-6.006, 2.774, 7.0], [-4.204, 10.056, 7.0], [-9.009, -0.347, 7.0], [-3.003, 5.895, 7.0]]}, "structure_after_dft": {"cell_A": [[-3.604, 12.483, 0.0], [-9.009, -9.363, 0.0], [0.0, 0.0, 36.802]], "symbols": ["Zr", "Zr", "N", "N", "Cl", "Cl", "Zr", "Zr", "N", "N", "Cl", "Cl", "Zr", "Zr", "N", "N", "Cl", "Cl", "Zr", "Zr", "N", "N", "Cl", "Cl", "Zr", "Zr", "N", "N", "Cl", "Cl", "Zr", "Zr", "N", "N", "Cl", "Cl", "Zr", "Zr", "N", "N", "Cl", "Cl", "Zr", "Zr", "N", "N", "Cl", "Cl", "Zr", "Zr", "N", "N", "Cl", "Cl", "Zr", "Zr", "N", "N", "Cl", "Cl", "Zr", "Zr", "N", "N", "Cl", "Cl", "Zr", "Zr", "N", "N", "Cl", "Cl", "Zr", "Zr", "N", "N", "Cl", "Cl", "Sb", "Sb", "Sb", "Sb", "Sb", "Sb", "Sb", "Sb", "Sb", "Sb", "Sb", "Sb", "Sb", "Sb", "Sb", "Sb", "Sb", "Sb", "Sb", "Sb", "Sb", "Sb", "Sb", "Sb", "Sb", "Sb", "Sb", "Sb", "Sb", "Sb", "Sb", "Sb", "Sb", "Sb", "Sb", "Sb", "Sb", "Sb", "Sb", "Sb", "Sb", "Sb", "Sb", "Sb", "Sb", "Sb", "Sb", "Sb", "Sb", "Sb", "Sb", "Sb", "Sb", "Sb", "Sb", "Sb", "Sb", "Sb", "Sb", "Sb", "Sb", "Sb", "Sb", "Sb", "Sb", "Sb", "Sb", "Sb", "Sb", "Sb", "Sb", "Sb"], "positions_A": [[-15.958, -5.497, 27.996], [-14.159, -4.459, 25.372], [-15.959, -5.496, 25.825], [-14.157, -4.458, 27.538], [-15.957, -3.417, 29.799], [-15.972, -3.414, 23.556], [-17.763, -2.376, 27.994], [-15.961, -1.34, 25.374], [-17.765, -2.376, 25.823], [-15.96, -1.34, 27.538], [-17.762, -0.297, 29.797], [-17.765, -0.302, 23.548], [-19.563, 0.743, 27.99], [-17.761, 1.782, 25.372], [-19.564, 0.744, 25.816], [-17.762, 1.782, 27.536], [-19.561, 2.821, 29.798], [-19.564, 2.837, 23.553], [-14.158, -2.38, 27.993], [-12.354, -1.339, 25.378], [-14.158, -2.38, 25.819], [-12.356, -1.342, 27.543], [-14.16, -0.302, 29.8], [-14.139, -0.299, 23.562], [-15.962, 0.74, 27.993], [-14.156, 1.779, 25.386], [-15.961, 0.739, 25.82], [-14.16, 1.779, 27.547], [-15.964, 2.822, 29.799], [-15.949, 2.812, 23.558], [-17.761, 3.863, 27.992], [-15.959, 4.902, 25.376], [-17.761, 3.862, 25.818], [-15.962, 4.904, 27.541], [-17.76, 5.945, 29.798], [-17.768, 5.948, 23.552], [-12.356, 0.738, 28.001], [-10.553, 1.784, 25.395], [-12.354, 0.738, 25.834], [-10.553, 1.782, 27.553], [-12.359, 2.822, 29.805], [-12.348, 2.815, 23.596], [-14.162, 3.862, 28.0], [-12.359, 4.901, 25.391], [-14.161, 3.859, 25.832], [-12.36, 4.905, 27.551], [-14.163, 5.947, 29.801], [-14.161, 5.923, 23.565], [-15.961, 6.984, 27.992], [-14.16, 8.024, 25.374], [-15.962, 6.983, 25.818], [-14.162, 8.025, 27.539], [-15.961, 9.063, 29.798], [-15.955, 9.065, 23.548], [-8.749, 0.742, 27.998], [-6.95, 1.786, 25.379], [-8.748, 0.744, 25.83], [-6.947, 1.785, 27.542], [-8.748, 2.823, 29.803], [-8.765, 2.841, 23.583], [-10.555, 3.865, 28.005], [-8.756, 4.905, 25.386], [-10.556, 3.865, 25.841], [-8.752, 4.906, 27.548], [-10.554, 5.949, 29.802], [-10.574, 5.934, 23.578], [-12.36, 6.987, 27.996], [-10.558, 8.024, 25.376], [-12.361, 6.985, 25.826], [-10.557, 8.026, 27.54], [-12.357, 9.066, 29.798], [-12.361, 9.061, 23.552], [-14.158, 10.104, 27.993], [-12.356, 11.148, 25.377], [-14.156, 10.104, 25.82], [-12.355, 11.145, 27.54], [-14.156, 12.18, 29.802], [-14.145, 12.201, 23.573], [-2.419, 8.313, 20.031], [-5.399, 5.197, 20.044], [-1.199, 4.173, 20.038], [-8.405, 2.065, 20.019], [-4.206, 1.051, 20.044], [-0.004, 0.011, 20.005], [-7.208, -2.085, 20.053], [-6.612, 9.368, 20.044], [-9.59, 6.241, 20.027], [-10.2, 3.815, 18.512], [-4.215, 10.055, 18.518], [-9.014, -0.365, 18.525], [-7.192, 6.938, 18.524], [-3.007, 5.891, 18.517], [-7.801, -4.505, 18.529], [-6.002, 2.775, 18.52], [-1.811, 1.751, 18.517], [-4.81, -1.382, 18.537], [-10.811, 1.387, 16.209], [-4.805, 7.629, 16.209], [-9.61, -2.774, 16.209], [-7.808, 4.508, 16.209], [-3.604, 3.468, 16.209], [-8.408, -6.935, 16.209], [-6.607, 0.347, 16.209], [-2.402, -0.694, 16.209], [-5.406, -3.814, 16.209], [-6.006, -6.242, 14.708], [-9.009, -9.363, 14.708], [-8.408, 2.081, 14.708], [-3.003, -3.121, 14.708], [-11.412, -1.04, 14.708], [-7.207, -2.081, 14.708], [-5.406, 5.201, 14.708], [-10.21, -5.201, 14.708], [-4.204, 1.04, 14.708], [-10.21, 3.814, 12.417], [-4.204, 10.056, 12.417], [-9.009, -0.347, 12.417], [-7.207, 6.935, 12.417], [-3.003, 5.895, 12.417], [-7.808, -4.508, 12.417], [-6.006, 2.774, 12.417], [-1.802, 1.734, 12.417], [-4.805, -1.387, 12.417], [-5.406, -3.814, 10.916], [-8.408, -6.935, 10.916], [-7.808, 4.508, 10.916], [-2.402, -0.694, 10.916], [-10.811, 1.387, 10.916], [-6.607, 0.347, 10.916], [-4.805, 7.629, 10.916], [-9.61, -2.774, 10.916], [-3.604, 3.468, 10.916], [-6.006, -6.242, 8.606], [-9.009, -9.363, 8.606], [-8.408, 2.081, 8.606], [-3.003, -3.121, 8.606], [-11.412, -1.04, 8.606], [-7.207, -2.081, 8.606], [-5.406, 5.201, 8.606], [-10.21, -5.201, 8.606], [-4.204, 1.04, 8.606], [-4.805, -1.387, 7.097], [-7.808, -4.508, 7.097], [-7.207, 6.935, 7.097], [-1.802, 1.734, 7.097], [-10.21, 3.814, 7.097], [-6.006, 2.774, 7.097], [-4.204, 10.056, 7.097], [-9.009, -0.347, 7.097], [-3.003, 5.895, 7.097]]}}], "notes_on_the_results": {"notes": ["in the slab's own method the sheet's conduction edge lies at −0.03 eV from the Fermi level, so with 0.1 eV of smearing electrons enter that band and hold the Fermi level there; the electron barrier uses HSE06's edge with its spin–orbit shift, which lies at +0.26 eV from that one"]}, "run_times": ["starting structure from the learned potential PET-MAD, 2 runs (132 to 150 atoms): 57 to 68 s each on 16 vCPUs (AMD EPYC).", "r²SCAN+rVV10 relaxation in our DFT code, 2 runs (132 to 150 atoms): 453 to 734 s each on 60 vCPUs (AMD EPYC).", "r²SCAN+rVV10 single point in our DFT code, 2 runs (132 to 150 atoms): 234 to 296 s each on 60 vCPUs (AMD EPYC).", "r²SCAN+rVV10 single points on the whole and its two parts in our DFT code, 2 runs (132 to 150 atoms): 179 to 212 s each on 60 vCPUs (AMD EPYC)."]}